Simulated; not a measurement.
{"formula": "CaAu2Sn3", "space_group": "C2/m", "property": "band gap", "method": {"name": "HSE06, without phonons or spin–orbit coupling", "program": "dft", "known_error": "In our tests HSE06 closed several narrow gaps, of up to 0.3 eV, and an optical one of 0.75 eV. A zero can also be false where the real crystal has a lower symmetry."}, "notes": ["The remaining notes are on the crystal's structure and ground state.", "r²SCAN puts grey tin, the reference for Sn, about 0.1 eV per atom too far below white tin, the metal (against the real difference in Mehl et al., arXiv:2010.07168). So a metal's formation energy can be about 0.1 eV too high for each Sn atom, as our fit to measured intermetallics also finds, with a wide scatter. That changes its energy above the hull only where elemental Sn is a competing phase."], "structure": {"cell": {"a": 16.775, "b": 4.416, "c": 8.656, "beta": 113.9}, "sites": [["Ca", "4i", 0.1186, 0, 0.1252], ["Au", "4i", 0.2041, 0, 0.6615], ["Au", "4i", 0.4913, 0, 0.1544], ["Sn", "4i", 0.0374, 0, 0.6811], ["Sn", "4i", 0.3142, 0, 0.1375], ["Sn", "4i", 0.3407, 0, 0.5553]], "relaxed_in": "r²SCAN", "starting_structure": "a calculated one from the Alexandria database"}, "values": {"band_gap_eV": 0.0, "band_gap_with_spin_orbit_eV": null}, "ground_state": {"method": "r²SCAN", "program": "dft", "energy_above_hull_meV_per_atom": 55, "band_gap_eV": 0.0, "band_gap_with_spin_orbit_eV": 0.0, "magnetic_order": "none"}, "notes_on_the_results": {"notes": ["HSE06 with spin–orbit coupling wasn't run, since so plain a metal would have no gap with it either."]}, "run_times": {"this_property": ["HSE06 single point with band energies (12 atoms, 72 k-points, bands at 11 k-points): 65 s on 16 vCPUs (AMD EPYC)."]}}